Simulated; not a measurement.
{"formula": "Zn3Ni5Fe16O32", "space_group": "P1", "property": "relaxed structure and formation energy", "method": {"name": "r²SCAN+U (U = 2.4 eV on Ni and 2.5 eV on Fe)", "program": "dft", "known_error": "On oxides and halides with a U in our tests, it missed measured formation enthalpies by 0.03 eV per atom and volumes by 1% on average. Its competing phases and elements may have used any of our builds. Put on one zero, their energies agreed within 0.13 meV per atom in nine of ten, but about one magnetic run in fifty ended in another state."}, "notes": ["A learned potential took the relaxation's first steps, and DFT finished it. No distortion of lower symmetry was looked for, except any that an order of spins or orbitals brings, so the crystal may be unstable against one.", "The hull is built from a list of measured and predicted phases of these elements, in the same method. Most of those were relaxed by a learned potential and then loosely by DFT, which in a few left the potential's cell as it was.", "The energies of the metals with a U, and of O₂, F₂ and Cl₂, each have a shift that is fitted to measured formation enthalpies.", "A label such as Zn1 counts that element's sites, in the structure's order.", "The formation energy is relative to hcp Zn, Ni's fitted energy, Fe's fitted energy and O₂'s fitted energy.", "In our tests on oxides, the gap in r²SCAN with a U missed measured ones by 0.5 eV on average, and was about as often too wide as too narrow.", "r²SCAN+U can choose the wrong magnetic order, or give one to a crystal that really has none."], "caution": "Some of these results are doubtful; see the notes after them.", "structure": {"cell": {"a": 8.396, "b": 8.388, "c": 8.404, "alpha": 90.12, "beta": 90.35, "gamma": 90.05}, "sites": [["Zn", "1a", -0.0007, -0.0003, 0.001], ["Zn", "1a", 0.2446, 0.2559, 0.7571], ["Zn", "1a", 0.491, 0.0007, 0.5057], ["Ni", "1a", 0.1199, 0.3773, 0.1283], ["Ni", "1a", 0.1225, 0.8774, 0.6311], ["Ni", "1a", 0.3683, 0.8772, 0.8778], ["Ni", "1a", 0.3699, 0.3781, 0.3779], ["Ni", "1a", 0.8717, 0.3768, 0.8799], ["Fe", "1a", 0.1214, 0.6267, 0.8788], ["Fe", "1a", 0.1275, 0.1321, 0.3812], ["Fe", "1a", 0.2453, 0.7566, 0.2539], ["Fe", "1a", 0.3631, 0.1316, 0.1263], ["Fe", "1a", 0.3664, 0.6306, 0.6289], ["Fe", "1a", 0.4928, 0.4981, 0.0021], ["Fe", "1a", 0.617, 0.3746, 0.6289], ["Fe", "1a", 0.6176, 0.6262, 0.3784], ["Fe", "1a", 0.6192, 0.127, 0.877], ["Fe", "1a", 0.619, 0.8775, 0.1283], ["Fe", "1a", 0.7471, 0.252, 0.2544], ["Fe", "1a", 0.7464, 0.7554, 0.7544], ["Fe", "1a", 0.8731, 0.878, 0.3795], ["Fe", "1a", 0.8734, 0.6229, 0.1267], ["Fe", "1a", 0.8769, 0.1283, 0.6367], ["Fe", "1a", 0.9963, 0.498, 0.5044], ["O", "1a", 0.1097, 0.1217, 0.6174], ["O", "1a", 0.1103, 0.3926, 0.8887], ["O", "1a", 0.1119, 0.6269, 0.1248], ["O", "1a", 0.1112, 0.8843, 0.3813], ["O", "1a", 0.1234, 0.3706, 0.3748], ["O", "1a", 0.1264, 0.6272, 0.6345], ["O", "1a", 0.1278, 0.8605, 0.871], ["O", "1a", 0.1291, 0.1337, 0.1418], ["O", "1a", 0.3623, 0.1351, 0.3662], ["O", "1a", 0.3646, 0.8618, 0.6367], ["O", "1a", 0.3646, 0.6278, 0.8717], ["O", "1a", 0.3682, 0.3705, 0.1334], ["O", "1a", 0.3791, 0.6269, 0.3839], ["O", "1a", 0.3807, 0.884, 0.1278], ["O", "1a", 0.3838, 0.1208, 0.8911], ["O", "1a", 0.3841, 0.3913, 0.6203], ["O", "1a", 0.6163, 0.1194, 0.1236], ["O", "1a", 0.6172, 0.6215, 0.6209], ["O", "1a", 0.6195, 0.8832, 0.8884], ["O", "1a", 0.6205, 0.3865, 0.3852], ["O", "1a", 0.6236, 0.3707, 0.8706], ["O", "1a", 0.6254, 0.6315, 0.135], ["O", "1a", 0.6319, 0.1377, 0.6378], ["O", "1a", 0.632, 0.8646, 0.3682], ["O", "1a", 0.858, 0.1331, 0.87], ["O", "1a", 0.8584, 0.8639, 0.1408], ["O", "1a", 0.8612, 0.3706, 0.6307], ["O", "1a", 0.864, 0.6326, 0.3731], ["O", "1a", 0.8704, 0.3871, 0.1277], ["O", "1a", 0.8709, 0.8842, 0.6195], ["O", "1a", 0.8743, 0.626, 0.8876], ["O", "1a", 0.8758, 0.1189, 0.3856]], "relaxed_in": "r²SCAN+U (U = 2.4 eV on Ni and 2.5 eV on Fe)", "before_relaxation": {"source": "a calculated one from the Open Quantum Materials Database", "space_group": "P1", "cell": {"a": 8.392, "b": 8.407, "c": 8.409, "alpha": 90.09, "beta": 90.3, "gamma": 90.05}, "sites": [["Zn", "1a", 0, 0, 0], ["Zn", "1a", 0.2443, 0.2558, 0.7572], ["Zn", "1a", 0.4899, 0.001, 0.5064], ["Ni", "1a", 0.12, 0.3775, 0.1281], ["Ni", "1a", 0.1226, 0.8772, 0.6315], ["Ni", "1a", 0.3678, 0.8771, 0.8775], ["Ni", "1a", 0.3695, 0.3783, 0.3779], ["Ni", "1a", 0.8722, 0.3766, 0.88], ["Fe", "1a", 0.1211, 0.6264, 0.8789], ["Fe", "1a", 0.1276, 0.131, 0.381], ["Fe", "1a", 0.2451, 0.7568, 0.254], ["Fe", "1a", 0.3628, 0.1306, 0.1265], ["Fe", "1a", 0.3676, 0.6314, 0.6286], ["Fe", "1a", 0.492, 0.497, 0.0018], ["Fe", "1a", 0.6156, 0.3742, 0.6288], ["Fe", "1a", 0.6182, 0.6263, 0.378], ["Fe", "1a", 0.6192, 0.1273, 0.8765], ["Fe", "1a", 0.62, 0.8769, 0.1292], ["Fe", "1a", 0.7472, 0.2521, 0.2542], ["Fe", "1a", 0.7466, 0.756, 0.7548], ["Fe", "1a", 0.8715, 0.8774, 0.3788], ["Fe", "1a", 0.8724, 0.6235, 0.1277], ["Fe", "1a", 0.8767, 0.1287, 0.6371], ["Fe", "1a", 0.9972, 0.4967, 0.5049], ["O", "1a", 0.1098, 0.1207, 0.6174], ["O", "1a", 0.1103, 0.3936, 0.8891], ["O", "1a", 0.1113, 0.6254, 0.1246], ["O", "1a", 0.111, 0.8848, 0.3829], ["O", "1a", 0.1244, 0.3706, 0.3734], ["O", "1a", 0.1267, 0.6289, 0.635], ["O", "1a", 0.128, 0.8592, 0.8705], ["O", "1a", 0.1292, 0.1347, 0.1418], ["O", "1a", 0.3617, 0.1359, 0.3661], ["O", "1a", 0.364, 0.8614, 0.6373], ["O", "1a", 0.3646, 0.6295, 0.8716], ["O", "1a", 0.367, 0.3707, 0.1347], ["O", "1a", 0.3795, 0.6254, 0.3842], ["O", "1a", 0.3804, 0.8845, 0.1262], ["O", "1a", 0.3837, 0.1199, 0.8912], ["O", "1a", 0.3838, 0.3916, 0.6198], ["O", "1a", 0.6153, 0.1181, 0.1231], ["O", "1a", 0.6165, 0.6212, 0.6201], ["O", "1a", 0.6178, 0.8839, 0.8887], ["O", "1a", 0.6186, 0.3866, 0.3853], ["O", "1a", 0.6254, 0.37, 0.8704], ["O", "1a", 0.6264, 0.6325, 0.1358], ["O", "1a", 0.6314, 0.1382, 0.6383], ["O", "1a", 0.6315, 0.8644, 0.3682], ["O", "1a", 0.8581, 0.134, 0.8695], ["O", "1a", 0.8588, 0.8638, 0.1406], ["O", "1a", 0.8608, 0.3703, 0.6324], ["O", "1a", 0.8631, 0.6333, 0.3724], ["O", "1a", 0.8715, 0.3867, 0.1265], ["O", "1a", 0.8723, 0.8848, 0.6194], ["O", "1a", 0.8743, 0.6246, 0.8883], ["O", "1a", 0.8764, 0.118, 0.3863]]}}, "values": {"formation_energy_eV_per_atom": -1.629, "energy_above_hull_meV_per_atom": 9, "band_gap_eV": 1.45, "density_g_per_cm3": 5.32, "volume_Å3_per_atom": 10.57, "magnetic_order": "ferrimagnetic", "kind_of_order_is_decided_in_this_method": true, "net_moment_μB_per_formula_unit": 40.0, "dimensions_of_bonding": 3, "is_polar": true, "nearest_neighbours_Å": {"Fe–O": 1.86, "Zn–O": 1.93, "Ni–O": 2.01}, "neighbours": {"Zn1, Zn2 and Zn3": "4 O at 1.93 to 2.02 Å [ZnO₄ tetrahedron]", "Ni1, Ni2, Ni3, Ni4 and Ni5": "6 O at 2.01 to 2.11 Å [NiO₆ octahedron, angles 85 to 98°]", "Fe1, Fe2, Fe4, Fe5, Fe7, Fe8, Fe9, Fe10, Fe13, Fe14 and Fe15": "6 O at 1.94 to 2.13 Å [FeO₆ octahedron, angles 83 to 100°]", "Fe3, Fe6, Fe11, Fe12 and Fe16": "4 O at 1.86 to 1.93 Å [FeO₄ tetrahedron]", "O1, O8, O9, O15, O16 and O25": "2 Fe at 1.96 to 2.02 Å, 1 Zn at 1.95 to 2.00 Å and 1 Ni at 2.04 to 2.06 Å", "O2, O7 and O10": "1 Zn at 1.93 to 1.95 Å, 1 Fe at 1.94 to 1.97 Å and 2 Ni at 2.01 to 2.04 Å", "O3, O4, O6, O11, O13, O14, O19, O20, O21, O27, O30 and O31": "3 Fe at 1.88 to 2.08 Å and 1 Ni at 2.08 to 2.11 Å", "O5, O12 and O29": "2 Fe at 1.86 to 2.01 Å and 2 Ni at 2.06 to 2.10 Å", "O17, O18, O22, O28 and O32": "4 Fe at 1.90 to 2.13 Å", "O23, O24 and O26": "1 Zn at 1.98 to 2.02 Å and 3 Fe at 1.99 to 2.06 Å"}, "shortest_distances_of_other_pairs_Å": {"Ni–Fe": 2.9, "Ni–Ni": 2.92, "Fe–Fe": 2.92, "Zn–Fe": 3.4, "Zn–Ni": 3.43, "Zn–Zn": 3.62}, "lowest_mixture_of_other_formulas": [{"formula": "NiFe2O4", "space_group": "Imma", "share_of_atoms": 0.625, "formation_energy_eV_per_atom": -1.598, "structure_is_from": "the Materials Project"}, {"formula": "ZnFe2O4", "space_group": "Fd-3m", "share_of_atoms": 0.375, "formation_energy_eV_per_atom": -1.705, "structure_is_from": "the Materials Project"}], "energy_above_that_mixture_meV_per_atom": 9}, "notes_on_the_results": {"notes": ["Through its 4 O, Zn1 shares corners with 4 Ni and 8 Fe. Through its 4 O, Zn2 shares corners with 5 Ni and 7 Fe. Through its 4 O, Zn3 shares corners with 3 Ni and 9 Fe. Through its 6 O, Ni1 shares edges with 2 Ni and 4 Fe, and corners with 2 Zn and 4 Fe. Through their 6 O, Ni2 and Ni3 each share edges with 1 Ni and 5 Fe, and corners with 3 Zn and 3 Fe. Through their 6 O, Ni4 and Ni5 each share edges with 1 Ni and 5 Fe, and corners with 2 Zn and 4 Fe. Through its 4 to 6 O, each Fe shares edges with 0 to 4 Ni and 0 to 5 Fe, and corners with 0 to 3 Zn, 0 to 4 Ni and 3 to 9 Fe (Fe–O–Fe 121 to 128°).", "No other structure of this formula was found to lie lower.", "Occupations of the d shells' natural orbitals, out of 1 for each spin, with U = 2.5 eV on Fe and 2.4 eV on Ni: Ni1, majority 1.00 × 3, 0.99 × 2 and minority 1.00, 0.99 × 2, 0.17, 0.15; Ni2, majority 1.00 × 3, 0.99 × 2 and minority 0.99 × 3, 0.16 × 2; Ni3, majority 1.00 × 3, 0.99 × 2 and minority 0.99 × 3, 0.16 × 2; Ni4, majority 1.00 × 3, 0.99 × 2 and minority 0.99 × 3, 0.17, 0.15. Other sites are left out.", "Whether the band gap is direct is left open, since the calculated cell is nearly 2 copies of a smaller one, whose bands it folds together."]}, "run_times": {"relaxation_and_ground_state": ["The learned potential PET-OMat, first guess at the structure, which DFT may not use (56 atoms): 14 s on 4 vCPUs (AMD EPYC).", "r²SCAN+U single point, 58 runs: from 29 s (56 atoms, 16 k-points, spin-polarised, light settings) to 5.7 min (56 atoms, 90 k-points, spin-polarised) on 16 vCPUs, summing to 80 min.", "r²SCAN+U relaxation, 2 runs (56 atoms, 16 k-points, spin-polarised): 68 s (5 steps) and 1.9 min (4 steps) on 16 vCPUs (Intel Xeon).", "r²SCAN+U single point with band energies, 2 runs (56 atoms, 90 k-points, spin-polarised): 7.2 min (bands at 7 k-points) and 11 min (bands at 78 k-points) on 16 vCPUs (Intel Xeon).", "Together these used 27 vCPU-hours."]}}